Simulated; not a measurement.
{"formula": "Ni3Mo2O8(SeO3)", "space_group": "P-1", "property": "Bader charges", "method": {"name": "r²SCAN+U (U = 2.4 eV on Ni and 2.7 eV on Mo), with Bader's analysis of the density", "program": "our DFT code", "known_error": "In our tests on over 100 crystals, our DFT code's and VASP's mean charges of an element differed by 0.01 e in the median, and by about 0.3 e at most, in perchlorates, where our DFT code's match a calculation with all the electrons."}, "notes": ["Sites are numbered by element in the order of the structure's list, and are given only where an element's atoms differ by 0.05 e or more.", "A Bader charge is not an oxidation state: in a salt it's usually smaller, and in an alloy it also counts how the atoms share the space.", "Our own script averages the atoms' charges, and gives any maximum of the density on a bond between two like atoms of a non-metal or metalloid to those atoms.", "The remaining notes are on the crystal's structure and ground state.", "In our tests on oxides of divalent Mn or Ni, the gap in r²SCAN with a U was mostly too narrow, by up to 1.8 eV.", "r²SCAN+U can choose the wrong magnetic order, or give one to a crystal that really has none."], "caution": "The crystal's structure or ground state is in some doubt; see the notes after the results.", "structure": {"cell": {"a": 6.47, "b": 6.474, "c": 9.998, "alpha": 74.05, "beta": 86.36, "gamma": 84.83}, "sites": [["Ni", "2i", 0.037, 0.3052, 0.1268], ["Ni", "2i", 0.2281, 0.6858, 0.6135], ["Ni", "2i", 0.3317, 0.322, 0.8699], ["Mo", "2i", 0.1126, 0.711, 0.2331], ["Mo", "2i", 0.2146, 0.2842, 0.4993], ["Se", "2i", 0.4679, 0.8559, 0.8196], ["O", "2i", 0.0108, 0.3621, 0.9124], ["O", "2i", 0.066, 0.9871, 0.1908], ["O", "2i", 0.086, 0.3432, 0.3248], ["O", "2i", 0.1248, 0.6506, 0.4343], ["O", "2i", 0.203, 0.0079, 0.557], ["O", "2i", 0.2177, 0.3515, 0.6736], ["O", "2i", 0.2837, 0.6668, 0.816], ["O", "2i", 0.3317, 0.9944, 0.9163], ["O", "2i", 0.3543, 0.3084, 0.0713], ["O", "2i", 0.3736, 0.6702, 0.1951], ["O", "2i", 0.4706, 0.3191, 0.4436]], "relaxed_in": "r²SCAN+U (U = 2.4 eV on Ni and 2.7 eV on Mo)", "starting_structure": "a measured one from the Crystallography Open Database"}, "values": {"mean_charges_e": {"Ni": 1.41, "Mo": 2.84, "Se": 2.05, "O": -1.09}, "charges_of_unlike_sites_e": {"O1": -1.16, "O2": -0.95, "O3": -1.19, "O4": -1.22, "O5": -0.96, "O6": -1.19, "O7": -1.15, "O8": -1.1, "O9": -1.13, "O10": -0.95, "O11": -0.96}, "mean_basin_volumes_Å3": {"Ni": 8.7, "Mo": 9.1, "Se": 15.4, "O": 12.8}}, "ground_state": {"method": "r²SCAN+U", "program": "our DFT code", "energy_above_hull_meV_per_atom": 0, "magnetic_order": "ferromagnetic", "kind_of_order_is_decided_in_this_method": false}, "notes_on_the_results": {"notes": ["The remaining notes are on the crystal's structure and ground state.", "The magnetic order is undecided, since the lowest states are too close to rank with confidence.", "The gap depends on the order: in r²SCAN+U and on the same k-points, another state, with opposed spins and no net moment, has a gap that is 0.14 eV wider."]}, "run_times": {"this_property": ["Our DFT code, r²SCAN+U single point with Bader charges (34 atoms, 108 k-points, spin-polarised): 2.0 min on 16 vCPUs (AMD EPYC)."]}}